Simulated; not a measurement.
{"reaction": "NI3 → NI2 + I", "what": "Loss of I from nitrogen triiodide as a radical, in the gas", "about": "Each species is calculated as one uncharged molecule in vacuum, in its lowest form found, whatever its form in a real solid, liquid or vapour. Molecules are chosen to fill series, and some have never been made.", "series": ["Loss of I from MI3 as a radical, in the gas", "Loss of X from NX3 as a radical, in the gas", "Loss of I from NIₙH₃₋ₙ as a radical, in the gas", "Loss of I from NIₙ as a radical, in the gas"], "method": {"program": "The DFT code, in Gaussian basis sets, with all electrons and scalar relativity (X2C).", "structures": "Shapes, conformers and spins were searched with the learned potential OrbMol-v2. The lowest few of each spin were then relaxed in PBE0-D3(BJ), which also gave the harmonic vibrations. That used x2c-TZVPPall on C and H, and the energies' basis on other atoms.", "energies": "Single points on those structures, each with a search for lower electronic states, in x2c-TZVPPall (quadruple zeta from K on) with added diffuse functions, and with no counterpoise correction. Open shells are unrestricted, and so is a singlet where that lowers it. Each species has the spin that is lowest in ωB97M-V, which is the main method. ωB97M(2) is a double hybrid.", "CCSD(T)": "On restricted Hartree–Fock orbitals, in x2c-TZVPPall, plus MP2's change on going to x2c-QZVPPall with added diffuse functions. Hf to Hg instead have cc-pwCVTZ-PP and cc-pwCVQZ-PP, with core potentials. The valence is correlated, with any shells just under it, and the rest is frozen. It isn't extrapolated to a complete basis.", "thermal_terms": "An ideal gas at 1 bar, of rigid rotors with PBE0-D3(BJ)'s unscaled harmonic vibrations. The entropy of modes under about 100 cm⁻¹ is damped by Grimme's formula. Only one conformer counts, so entropies and free energies of floppy molecules are rough. All the methods share these terms, and the spin–orbit shift.", "charges_and_bond_orders": "Intrinsic charges and spin populations come from the DFT code's own form of intrinsic atomic orbitals, and bond orders are Wiberg–Mayer indices in similar orbitals.", "spin_orbit_coupling": "Its shift is that of self-consistent two-component PBE0, in a triple-zeta basis with spin–orbit core potentials on heavy atoms. A light degenerate radical has its first-order lowering instead, and a free F, Cl or Br atom has its hydride's shift plus that lowering (an atom's from the DFT code's built-in PBE atom)."}, "check_against_measurements": "This reaction counts as unchecked, as the check had too few cases like it. On 36 measured main-group bond enthalpies (nearly all to H, halogens or alkyls, and none of them to Ga or In), ωB97M-V is off by a mean of 10 kJ/mol (3.1%), and passes the marks that were set beforehand.", "check_of_the_search": "Of 139 random reactions that were searched again, with 2.5 times the effort and other random starts, 0 of 263 species and 2 of 32 saddles came out over 4 kJ/mol lower. The largest fall in a barrier was 41 kJ/mol (13%). The reaction enthalpies moved by a mean of 0.1 kJ/mol (0.04%). That leaves out 1 whose repeat hadn't ended.", "products_less_reactants": {"enthalpy_at_298_K_kJ_per_mol": {"ωB97M-V": 89.8, "PBE0-D3(BJ)": 85.2, "r²SCAN-D4": 73.6, "ωB97M(2)": 104.5, "CCSD(T)": 100.6}, "agreement": "The 5 values agree on its sign. They span 31 kJ/mol, or 34% of ωB97M-V's.", "its_parts_kJ_per_mol": {"ωB97M-V electronic energy": 116.3, "spin–orbit shift": -24.4, "PBE0-D3(BJ) zero-point energy": -3.7, "heating to 298 K": 1.6}, "PBE0-D3(BJ)_entropy_at_298_K_J_per_mol_K": 137, "ωB97M-V_Gibbs_energy_at_1_bar_kJ_per_mol": {"298 K": 49, "500 K": 21, "700 K": -7}, "D3(BJ)_dispersion's_part_of_PBE0's_value_kJ_per_mol": 10.0}, "the_broken_bond_in_PBE0-D3(BJ)": {"ligand": "I", "distances_Å": {"N–I": 2.088}, "bond_order": 0.94, "relaxed_force_constant_N_per_m": 184, "ligand's_intrinsic_charge_e": 0.23, "ligand's_Bader_charge_e": 0.3, "electronic_energy_to_part_the_unrelaxed_fragments_kJ_per_mol": 118, "their_relaxation_afterwards_kJ_per_mol": {"the rest": -7, "the ligand": 0}}, "ceilings_on_the_rate": {"method": "A rough ceiling, as no path was searched: the equilibrium constant, times the rate at which the two products would rejoin if every collision of hard spheres 5 Å across did so, and at most kT/h. A barrier to rejoining, a change of spin or the need to line up makes the real rate lower, perhaps by powers of ten. It's the forward rate alone, in the high-pressure limit, so a small molecule at a reactor's pressure can be far slower, and a surface far faster. The rates aren't checked against measurements, and an error of 10 kJ/mol changes one 8-fold at 300 °C. The methods share their entropies, whose error can be tenfold too, and isn't in the spread.", "200 °C": {"log10_of_the_rate_per_s": {"ωB97M-V": 6.9, "PBE0-D3(BJ)": 7.4, "r²SCAN-D4": 8.7, "ωB97M(2)": 5.3, "CCSD(T)": 5.7}, "spread_across_methods_in_powers_of_ten": 3.4, "in_ωB97M-V": {"set_by": "the products' parting", "ΔH_kJ_per_mol": 89, "log10_of_the_prefactor_of_exp(−ΔH/RT)_per_s": 16.8}}, "300 °C": {"log10_of_the_rate_per_s": {"ωB97M-V": 8.6, "PBE0-D3(BJ)": 9.0, "r²SCAN-D4": 10.1, "ωB97M(2)": 7.3, "CCSD(T)": 7.6}, "spread_across_methods_in_powers_of_ten": 2.8, "in_ωB97M-V": {"set_by": "the products' parting", "ΔH_kJ_per_mol": 89, "log10_of_the_prefactor_of_exp(−ΔH/RT)_per_s": 16.7}}, "400 °C": {"log10_of_the_rate_per_s": {"ωB97M-V": 9.8, "PBE0-D3(BJ)": 10.2, "r²SCAN-D4": 11.1, "ωB97M(2)": 8.7, "CCSD(T)": 9.0}, "spread_across_methods_in_powers_of_ten": 2.4, "in_ωB97M-V": {"set_by": "the products' parting", "ΔH_kJ_per_mol": 89, "log10_of_the_prefactor_of_exp(−ΔH/RT)_per_s": 16.7}}}, "species": [{"species": "NI3", "name": "nitrogen triiodide", "formula": "I3N", "spin": "singlet", "starts_relaxed": {"by the learned potential": 16, "by DFT, until clearly higher": 3}, "in_PBE0-D3(BJ)": {"bonds_to_the_centre": [{"ligand": "I", "count": 3, "distances_Å": {"N–I": 2.088}, "bond_order": 0.94, "relaxed_force_constant_N_per_m": 184, "ligand's_intrinsic_charge_e": 0.23}], "angles_degrees": {"I–N–I": [111]}, "centre's_charge_e": {"intrinsic": -0.69, "Bader": -0.89}, "dipole_moment_D": 0.6, "highest_filled_level_eV": -7.06, "orbital_gap_eV": 3.08, "zero_point_energy_kJ_per_mol": 11.2, "entropy_at_298_K_J_per_mol_K": 354, "strongest_harmonic_infrared_bands_[cm⁻¹,km/mol]": [[353, 4], [574, 15]], "atoms_Å": "N 0.000 0.000 0.000; I -1.396 0.965 1.217; I -0.051 0.771 -1.940; I 1.919 0.155 0.808"}}, {"species": "NI2", "name": "nitrogen diiodide", "formula": "I2N", "spin": "doublet", "⟨S²⟩_in_ωB97M-V": 0.764, "starts_relaxed": {"by the learned potential": 8, "by DFT, until clearly higher": 3}, "in_PBE0-D3(BJ)": {"bonds_to_the_centre": [{"ligand": "I", "count": 2, "distances_Å": {"N–I": 2.02}, "bond_order": 1.17, "relaxed_force_constant_N_per_m": 229, "ligand's_intrinsic_charge_e": 0.3}], "angles_degrees": {"I–N–I": [115]}, "centre's_charge_e": {"intrinsic": -0.6, "Bader": -0.71}, "centre's_intrinsic_spin_population": 0.8, "dipole_moment_D": 1.09, "highest_filled_level_eV": -7.23, "orbital_gap_eV": 3.63, "zero_point_energy_kJ_per_mol": 7.4, "entropy_at_298_K_J_per_mol_K": 310, "strongest_harmonic_infrared_bands_[cm⁻¹,km/mol]": [[620, 84]], "atoms_Å": "N 0.000 0.000 0.000; I -0.796 -0.157 1.850; I 1.699 -1.054 -0.290"}}, {"species": "I", "name": "iodine atom", "formula": "I", "smiles": "[I]", "spin": "doublet", "⟨S²⟩_in_ωB97M-V": 0.753}], "run_times": ["search over shapes, conformers and spins, with the learned potential OrbMol-v2, 2 runs (3 to 4 atoms): 13 to 20 s each on 4 vCPUs (AMD EPYC).", "PBE0-D3(BJ) relaxations and vibrations, in the DFT code, 3 runs (1 to 4 atoms): 6 to 627 s each on 4 vCPUs (AMD EPYC).", "single points in four functionals, with PBE0's charges and bond orders, in the DFT code, 3 runs (1 to 4 atoms): 7 to 237 s each on 4 vCPUs (AMD EPYC).", "PBE0 single points without and with spin–orbit coupling, in the DFT code, 3 runs (1 to 4 atoms): 4 to 27 s each on 4 vCPUs (AMD EPYC).", "CCSD(T) in a triple-zeta basis, and MP2 in a quadruple-zeta one, in the DFT code (4 atoms): 31 s on 16 vCPUs (AMD EPYC).", "CCSD(T) in a triple-zeta basis, and MP2 in a quadruple-zeta one, in the DFT code (3 atoms): 54 s on 8 vCPUs (AMD EPYC).", "CCSD(T) in a triple-zeta basis, and MP2 in a quadruple-zeta one, in the DFT code (1 atoms): 5 s on 4 vCPUs (AMD EPYC).", "PBE0-D3(BJ) single points of the two unrelaxed fragments, in the DFT code (3 atoms): 11 s on 4 vCPUs (AMD EPYC)."]}